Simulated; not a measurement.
{"formula": "MgTa2Rh3", "space_group": "P4/mmm", "property": "optical response and colour of a metal", "method": {"name": "r²SCAN", "program": "dft", "known_error": "In our tests on 21 metals, its reflectance near 633 nm missed the measured one by 4 percentage points in the median, but by 19 to 28 in copper, TiN and AuAl₂, and in an earlier test by 38 in VN."}, "notes": ["The spectrum is that of independent particles, without local fields or spin–orbit coupling. The free electrons' damping isn't calculated, but taken as 0.1 eV. The transitions between bands are smeared by 0.1 eV, and their lifetimes, which would smooth peaks and dips, are left out.", "A reflectance is a flat surface's at normal incidence, and the colour is that of its mirror reflection in daylight. They and ε are means over polarisations. The film is free-standing and has that mean ε, and the sunlight is AM1.5G. The sphere is far smaller than the wavelength, and a value for a range is a mean over photon energy.", "The lowest plasmon is taken as the first energy at which ε₁ rises through zero with an ε₂ under 2, or under 5 if that zero is sharp. The strongest peak of energy loss can lie far higher. Over 8 eV ε₁ often grazes zero, so the plasmon can be many eV wide, and another zero could have counted. Its energy hasn't been tested against measurement."], "values": {"unscreened_plasma_energy_of_free_electrons_eV": 4.9, "least_unscreened_plasma_energy_over_polarisations_eV": 4.21, "polarisation_of_plasmon_and_onset": "across c", "lowest_plasmon_eV": 14.11, "interband_onset_eV": null, "reflectance_percent": {"450 nm": 51, "550 nm": 54, "633 nm": 56, "650 nm": 56}, "permittivity_at_633_nm": {"ε1": -0.47, "ε2": 23}, "interband_ε2": {"0.5 eV": 113, "0.75 eV": 48, "1 eV": 33, "1.25 eV": 23, "1.5 eV": 24, "2 eV": 22, "3 eV": 15, "5 eV": 12}, "plasmonic_quality_−ε1/ε2_at_633_nm": 0.02, "colour_CIELAB": {"L*": 79, "a*": 1, "b*": 3, "C*": 3}, "sunlight_absorbed_by_an_opaque_piece_percent": 38, "daylight_through_a_10_nm_film_percent": 22, "width_of_hyperbolic_range_eV": 0.0, "absorption_of_a_small_sphere_in_water_um2_per_um3": {"400 to 700 nm": 14, "700 to 1350 nm": 5.3}, "mean_interband_ε2_from_800_to_2500_nm": 40}, "structure": {"cell": {"a": 2.967, "c": 10.553}, "sites": [["Mg", "1a", 0, 0, 0], ["Ta", "2g", 0, 0, 0.3242], ["Rh", "1d", 0.5, 0.5, 0.5], ["Rh", "2h", 0.5, 0.5, 0.1662]], "relaxed_in": "r²SCAN", "starting_structure": "a calculated one from the Alexandria database"}, "ground_state": {"method": "r²SCAN", "program": "dft", "energy_above_hull_meV_per_atom": 54, "magnetic_order": "none"}, "notes_on_the_results": {"notes": ["The free electrons' plasma energy is 4.90 eV (5.2 across c and 4.2 along c). The plasmon is given for light polarised across c, where the crystal conducts best. That polarisation's ε₁ first rises through zero at 1.39 eV, but with an ε₂ of 26 that is too damped to count as a plasmon. The lowest zero that is sharp, or has little loss, is the plasmon at 14.11 eV.", "For light polarised across c, the ε₂ of the transitions between bands is already over 1 at 0.3 eV, the lowest energy that is looked at, so no onset is given. A clear window, in which it stays under 1 just above the plasmon, is looked for only where the plasmon lies under 5 eV.", "At 633 nm, by axis, ε is 0.67 + 25i across c and −2.8 + 19i along c.", "The absorption of a small sphere of it in water has no strong, clear peak between 0.5 and 5 eV, but rises to 46 μm² per μm³ by 5 eV. The sphere's plasmon needs ε₁ near −3.5 and a small ε₂.", "From 3.36 eV to 5.11 eV, ε₁ is negative for one polarisation and positive for another, and that is the widest of several such stretches. But to count as hyperbolic it has to be larger in size than ε₂ in both, and no such range is 0.05 eV wide. Within that stretch it comes nearest at 3.92 eV, where ε is −3.6 + 13i across c and 3.8 + 12i along c."]}, "run_times": {"this_property": ["r²SCAN single point with independent-particle optics (6 atoms, 676 k-points, 338-point k-mesh for the optics, 100 bands, k·p interpolation between the k-points): 78 s on 4 vCPUs (AMD EPYC)."]}}